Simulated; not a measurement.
{"formula": "CuCoPtS4", "space_group": "Imma", "property": "effective masses", "method": {"name": "r²SCAN without spin–orbit coupling or phonons, as the bare bands' conductivity masses, averaged over each edge's carriers at 300 K", "program": "The DFT code and BoltzTraP2 26.3.1", "known_error": "We have no test on the edges of a gap that may lie between d levels, whose masses depend strongly on the functional."}, "notes": ["A carrier's mass is the harmonic mean over directions.", "The distance to the next band is the least at one k-point, among the states within 0.1 eV of the edge.", "Spin–orbit coupling on its heavy atoms can change the masses markedly.", "Coordinates of k are in the reciprocal axes of the conventional cell.", "The remaining notes are on the crystal's structure and ground state.", "r²SCAN puts Cu's and Ag's filled d levels too high, so such a compound's gap is typically 0.6 to 1.1 eV too narrow, and can close."], "caution": "Some of these results are doubtful; see the notes after them.", "structure": {"cell": {"a": 6.775, "b": 6.952, "c": 9.717}, "sites": [["Cu", "4e", 0, 0.25, 0.6305], ["Co", "4c", 0.25, 0.25, 0.25], ["Pt", "4a", 0, 0, 0], ["S", "8h", 0, 0.0297, 0.2445], ["S", "8i", 0.2369, 0.25, 0.0171]], "relaxed_in": "r²SCAN", "starting_structure": "a calculated one from the Alexandria database"}, "values": {"electron_mass_mₑ": 0.59, "electron_masses_by_direction_mₑ": {"along b": 0.47, "along a": 0.58, "along c": 0.79}, "electron_density_of_states_mass_mₑ": 1.4, "effective_density_of_conduction_states_at_300_K_per_cm3": 4.3e+19, "conduction_bottom_at": "near k = (0.52, 0.44, 0)", "distance_to_the_next_conduction_band_eV": 0.0, "hole_mass_mₑ": 2.6, "hole_masses_by_direction_mₑ": {"along a": 1.9, "along b": 3.1, "along c": 3.6}, "hole_density_of_states_mass_mₑ": 3.4, "effective_density_of_valence_states_at_300_K_per_cm3": 1.6e+20, "valence_top_at": "Γ", "distance_to_the_next_valence_band_eV": 0.01}, "ground_state": {"method": "r²SCAN", "program": "dft", "energy_above_hull_meV_per_atom": 0, "magnetic_order": "none"}, "notes_on_the_results": {"notes": ["The gap of these bands, 0.63 eV, is well under HSE06's with spin–orbit coupling, 1.17, but HSE06 can overstate the gaps of such compounds, so either may be the nearer."]}, "run_times": {"this_property": ["r²SCAN single point with band energies, 6 runs (14 atoms, 5×5×5 k-mesh): from 11 s (bands at 46 k-points) to 18 s (bands at 320 k-points) on 16 vCPUs (AMD EPYC), summing to 91 s.", "r²SCAN single point with band energies (14 atoms, 5×5×5 k-mesh, bands at 2 k-points): 14 s on 4 vCPUs (AMD EPYC).", "BoltzTraP2, band interpolation and Boltzmann transport (14 atoms, 7 bands, 783 irreducible k-points): 24 s on 4 vCPUs (AMD EPYC).", "Together these used 27 vCPU-minutes."]}}